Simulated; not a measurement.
{"formula": "CsAgThSe3", "space_group": "Cmcm", "property": "refractive index and optical absorption", "method": {"name": "r²SCAN+rVV10 by independent particles, moved to HSE06's gap, without excitons, local fields, phonons or spin–orbit coupling", "program": "dft", "known_error": "In our tests on 54 crystals with direct gaps over 1.2 eV, it missed the refractive index measured below the gap by 3% on average, while Abbe numbers were about a quarter too high, and absorption near the edge was often only half the measured."}, "notes": ["The onsets share the error of HSE06's gap. In our tests on 80 compounds of Cu or Ag, HSE06 missed the measured gap by 0.35 eV on average, and was usually too narrow.", "Coordinates of k are in the reciprocal axes of the conventional cell.", "The remaining notes are on the crystal's structure and ground state.", "r²SCAN+rVV10 puts Cu's and Ag's filled d levels too high, so such a compound's gap is typically 0.6 to 1.1 eV too narrow, and can close."], "structure": {"cell": {"a": 4.327, "b": 15.587, "c": 11.078}, "sites": [["Cs", "4c", 0, 0.2554, 0.25], ["Ag", "4c", 0, 0.54, 0.25], ["Th", "4a", 0, 0, 0], ["Se", "4c", 0, 0.9387, 0.25], ["Se", "8f", 0, 0.3767, 0.5443]], "relaxed_in": "r²SCAN+rVV10", "starting_structure": "a guess, made by putting other elements into another crystal's structure, and relaxing or resizing it with learned potentials"}, "values": {"refractive_index_at_long_wavelengths": 2.41, "electronic_permittivity": 5.82, "refractive_index_at_589_nm": 2.58, "refractive_index_at_589_nm_by_polarisation": {"along a": 2.66, "along b": 2.42, "along c": 2.66}, "birefringence_at_long_wavelengths": 0.179, "birefringence_at_589_nm": 0.242, "abbe_number": 10, "onset_of_direct_absorption_at_1_per_μm_eV": 3.07, "onset_above_band_gap_eV": 0.29, "onset_of_direct_absorption_at_10_per_μm_eV": 3.59, "direct_absorption_at_589_nm_per_μm": 0, "efficiency_of_an_ideal_solar_cell_0.5_μm_thick_by_direct_absorption_percent": 4.1}, "ground_state": {"method": "r²SCAN+rVV10", "program": "dft", "energy_above_hull_meV_per_atom": 0, "magnetic_order": "none"}, "notes_on_the_results": {"notes": ["Every transition is moved up by 0.42 eV, which makes the least direct gap 2.84 eV, as in HSE06. The band gap in HSE06 is 2.78 eV, and without phonons nothing is absorbed between the two.", "The transition across r²SCAN+rVV10's least direct gap, at the zone-boundary point k = (0, 1, 0), is weak: its Kane energy 2|p|²/m is 0.15 eV, as a mean over polarisations (0.44 along a, 0.00 along b and 0.00 along c). The first transition at that point whose mean Kane energy is 1 eV or more lies 0.93 eV higher.", "Some polarisation reaches 1 per μm at 2.91 eV, and at 3.25 eV all of them do, a spread of 0.34 eV. By axis, it is first reached at 2.91 eV along a, 3.25 eV along b and 3.23 eV along c.", "Up to 10 eV, the mean ε₂, smoothed by 0.1 eV, has peaks of 10 at 4.1 eV and 6.6 at 6.7 eV.", "Sunlight (AM1.5G) offers 3.2 mA/cm² above the band gap of 2.78 eV, of which a film 500 nm thick on a mirror, with no reflection at its front, absorbs 1.8 by direct transitions. With only the radiative loss of a perfect absorber with that gap, a film's efficiency would be 4.1%."]}, "run_times": {"this_property": ["HSE06 single point with band energies (12 atoms, 24 k-points, bands at 4 k-points): 30 s on 16 vCPUs (Intel Xeon).", "r²SCAN+rVV10 single point with independent-particle optics (12 atoms, 81 k-points, 178 bands, k·p interpolation between the k-points): 2.7 min on 4 vCPUs (Intel Xeon).", "r²SCAN+rVV10 single point with independent-particle optics (12 atoms, 81 k-points, 1 k-point for the optics, 48 empty bands): 63 s on 4 vCPUs (Intel Xeon).", "Together these used 23 vCPU-minutes."]}}